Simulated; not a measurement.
{"formula": "K2Ti6O13", "space_group": "C2/m", "property": "relaxed structure and ground state", "method": {"name": "B3LYP", "program": "dft", "in_general": "The crystal is relaxed with density functional theory in a plane-wave PAW code, using B3LYP, a hybrid functional that was fitted to molecules, with a fifth of exact exchange, with spin. DFT starts from a learned potential's guess (PET-MAD or PET-OMat) where that lies near the starting structure, and from the starting structure too where the guess goes far. A few collinear magnetic orders are tried wherever a moment survives, and the relaxation keeps the starting symmetry unless such an order lowers it. All this is at 0 K, for perfectly ordered crystals, without zero-point energy, spin–orbit coupling, a Hubbard U or long-range dispersion forces. Here r²SCAN relaxes each crystal first and searches its magnetic orders. B3LYP then relaxes it again on a coarser k-mesh, and its energy is corrected to the usual mesh by the change that r²SCAN shows between the two. In HSE06, where we tested it, that leaves an error of about 2 meV per atom in an insulator, and up to 20 in a metal. Where both functionals give a crystal no moments and a gap of over 0.15 eV, and r²SCAN shows that the coarser mesh displaces its structure, that is corrected in the same way."}, "structure": {"cell": {"a": 15.797, "b": 3.79, "c": 9.222, "beta": 100.4}, "sites": [["K", "4i", 0.4566, 0, 0.2548], ["Ti", "4i", 0.1143, 0, 0.0947], ["Ti", "4i", 0.1716, 0, 0.4373], ["Ti", "4i", 0.2305, 0, 0.7776], ["O", "2a", 0, 0, 0], ["O", "4i", 0.08, 0, 0.2883], ["O", "4i", 0.1351, 0, 0.6124], ["O", "4i", 0.165, 0, 0.9115], ["O", "4i", 0.2396, 0, 0.2381], ["O", "4i", 0.296, 0, 0.5717], ["O", "4i", 0.3567, 0, 0.8897]], "relaxed_in": "B3LYP", "starting_structure": "a measured one from the Crystallography Open Database", "before_relaxation": {"space_group": "C2/m", "cell": {"a": 15.582, "b": 3.82, "c": 9.112, "beta": 99.76}, "sites": [["K", "4i", 0.454, 0, 0.2474], ["Ti", "4i", 0.1142, 0, 0.098], ["Ti", "4i", 0.1716, 0, 0.4386], ["Ti", "4i", 0.2325, 0, 0.7762], ["O", "2a", 0, 0, 0], ["O", "4i", 0.0764, 0, 0.291], ["O", "4i", 0.133, 0, 0.616], ["O", "4i", 0.1677, 0, 0.917], ["O", "4i", 0.237, 0, 0.237], ["O", "4i", 0.2964, 0, 0.572], ["O", "4i", 0.3591, 0, 0.891]]}}, "values": {"volume_Å3_per_atom": 12.93, "density_g_per_cm3": 3.51, "band_gap_eV": 4.71, "least_direct_gap_eV": 4.78, "magnetic_order": "none"}, "measured": ["Measured at an unlisted temperature: a = 15.582 Å, b = 3.820 Å, c = 9.112 Å and β = 99.76° (Cid-Dresdner and Buerger, Zeitschrift für Kristallographie 117, 411, 1962; COD 9008090). The relaxed volume is 1.6% larger. In the measured cell, the relaxed fractional coordinates put every atom within 0.08 Å of its measured place."], "notes_on_the_results": {"notes": ["Relaxed K₂Ti₆O₁₃: space group C2/m, 21 atoms in the primitive cell, 12.93 Å³ per atom, 3.51 g/cm³", "Neighbours: K has 8 O at 2.70 to 3.19 Å [3 more O at 3.40 to 3.45 Å]. Ti1, Ti2 and Ti3 have 6 O at 1.75 to 2.32 Å [TiO₆ octahedron, uneven bonds, angles 76 to 110°]. O1 has 2 Ti at 1.86 Å (180° apart) and 4 K at 3.19 Å. O2 and O3 have 2 Ti at 1.81 to 1.96 Å (112° apart) and 2 K at 2.70 to 2.80 Å. O4 has 2 Ti at 1.75 and 1.99 Å (168° apart) and 2 K at 2.93 Å. O5 and O6 have 4 Ti at 1.96 to 2.32 Å. O7 has 3 Ti (2 at 1.95 and 1 at 2.07 Å). The shortest Ti–Ti distance is 3.11 Å, K–Ti 3.48 Å and K–K 3.79 Å.", "Formation energy: −3.232 eV per atom, from bcc K (space group Im-3m), hcp Ti (space group P6_3/mmc) and O₂ molecules.", "Magnetism: no moments.", "r²SCAN had relaxed the crystal to 12.69 Å³ per atom.", "Band gap (B3LYP): 4.71 eV, indirect, from the zone-boundary point k = (0.5, 0.5, −0.5) to Γ. The least direct gap is 4.78 eV, at the zone-boundary point k = (0.5, 0.5, 0). On this structure r²SCAN's gap is 3.25 eV, and its least direct gap is 3.32 eV. Here k is in the reciprocal axes of the conventional cell."]}, "run_times": {"this_calculation": ["r²SCAN single point, 2 runs (21 atoms): 10 s (15 k-points) and 17 s (36 k-points, spin-polarised) on 4 vCPUs.", "r²SCAN single point, 2 runs (21 atoms, 150 k-points): 8 to 10 s each on 16 vCPUs (AMD EPYC).", "r²SCAN relaxation (21 atoms, 36 k-points, 6 steps): 9 s on 16 vCPUs (AMD EPYC).", "B3LYP relaxation (21 atoms, 15 k-points, 7 steps): 47 s on 16 vCPUs (Intel Xeon).", "r²SCAN single point with band energies, 2 runs (21 atoms, 36 k-points): 8 s (bands at 89 k-points) and 10 s (bands at 37 k-points) on 16 vCPUs (AMD EPYC).", "B3LYP single point with band energies (21 atoms, 25 k-points, bands at 5 k-points): 33 s on 16 vCPUs (Intel Xeon).", "Together these used 35 vCPU-minutes."]}}